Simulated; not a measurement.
{"formula": "C8H10Cl2N6Zn", "space_group": "C2/c", "property": "refractive index and optical absorption", "method": {"name": "r²SCAN+rVV10 by independent particles, moved to HSE06's gap, without excitons, local fields, phonons or spin–orbit coupling", "program": "dft", "known_error": "In our tests on three crystals of molecules or rare-gas atoms the refractive index was 6 to 9% too high, partly because their relaxed cells are denser than the measured ones."}, "notes": ["Local fields, which are strong in a molecule or a molecular ion, would lower the index most along its bonds, and can halve the birefringence.", "The onsets rest on HSE06's gap, which is too narrow in such crystals, and leave out excitons, which lower a real edge and so take back much of that error, or reverse it. In our two tests, that gap lay 0.3 and 0.4 eV above the measured edge of absorption.", "Coordinates of k are in the reciprocal axes of the conventional cell.", "The remaining notes are on the crystal's structure and ground state.", "In a crystal of molecules, the gap in r²SCAN+rVV10 was typically 35 to 45% narrower than by G₀W₀ in our tests."], "values": {"refractive_index_at_long_wavelengths": 1.8, "electronic_permittivity": 3.25, "refractive_index_at_589_nm": 1.88, "refractive_index_at_589_nm_by_polarisation": {"nearly perpendicular to the ab plane": 1.69, "along b": 1.95, "at 9° from a": 1.97}, "birefringence_at_long_wavelengths": 0.216, "birefringence_at_589_nm": 0.28, "abbe_number": 12, "onset_of_direct_absorption_at_1_per_μm_eV": 3.09, "onset_above_band_gap_eV": 0.0, "onset_of_direct_absorption_at_10_per_μm_eV": 3.38, "direct_absorption_at_589_nm_per_μm": 0, "efficiency_of_an_ideal_solar_cell_0.5_μm_thick_by_direct_absorption_percent": 3.6}, "structure": {"cell": {"a": 17.045, "b": 6.163, "c": 11.306, "beta": 98.39}, "sites": [["Zn", "4e", 0, 0.045, 0.25], ["C", "8f", 0.0798, 0.4261, 0.3738], ["C", "8f", 0.1453, 0.444, 0.9236], ["C", "8f", 0.1656, 0.1803, 0.3084], ["C", "8f", 0.2285, 0.3085, 0.3563], ["N", "8f", 0.091, 0.2429, 0.3179], ["N", "8f", 0.1347, 0.2619, 0.9841], ["N", "8f", 0.2197, 0.495, 0.4128], ["H", "8f", 0.0196, 0.4755, 0.3805], ["H", "8f", 0.0796, 0.2019, 0.9849], ["H", "8f", 0.1826, 0.1697, 0.0178], ["H", "8f", 0.1728, 0.0299, 0.2625], ["H", "8f", 0.2111, 0.2412, 0.6501], ["Cl", "8f", 0.0562, 0.1589, 0.6211]], "relaxed_in": "r²SCAN+rVV10", "starting_structure": "a measured one from the Crystallography Open Database"}, "ground_state": {"method": "r²SCAN+rVV10", "program": "dft", "energy_above_hull_meV_per_atom": 177, "magnetic_order": "none"}, "notes_on_the_results": {"notes": ["Every transition is moved up by 0.79 eV, which makes the least direct gap 3.08 eV, as in HSE06. That is also its band gap.", "The transition across r²SCAN+rVV10's least direct gap, at the zone-boundary point k = (1, 0, 0), is weak: its Kane energy 2|p|²/m is 0.37 eV, as a mean over polarisations. The first transition at that point whose mean Kane energy is 1 eV or more lies 1.91 eV higher.", "Some polarisation reaches 1 per μm at 3.08 eV, and at 3.61 eV all of them do, a spread of 0.53 eV. The first polarisation lies at 17° from a and the last nearly perpendicular to the ab plane, 81° apart.", "Up to 10 eV, the mean ε₂, smoothed by 0.1 eV, has peaks of 1.8 at 3.8 eV, 3.9 at 5.2 eV, 1.3 at 6.3 eV and 3.1 at 7.6 eV.", "Sunlight (AM1.5G) offers 1.4 mA/cm² above the band gap of 3.08 eV, of which a film 500 nm thick on a mirror, with no reflection at its front, absorbs 1.4. With only the radiative loss of a perfect absorber with that gap, a film's efficiency would be 3.6%.", "The remaining notes are on the crystal's structure and ground state.", "Its volume ends 6% smaller than in the measured structure from which it began. The calculation leaves out thermal and zero-point expansion."]}, "run_times": {"this_property": ["HSE06 single point with band energies (54 atoms, 24 k-points, bands at 3 k-points): 44 s on 32 vCPUs (Intel Xeon).", "r²SCAN+rVV10 single point with independent-particle optics (54 atoms, 30 k-points, 236 bands, k·p interpolation between the k-points): 78 s on 16 vCPUs (Intel Xeon).", "r²SCAN+rVV10 single point with independent-particle optics (54 atoms, 30 k-points, 1 k-point for the optics, 72 empty bands): 38 s on 16 vCPUs (Intel Xeon).", "Together these used 54 vCPU-minutes."]}}